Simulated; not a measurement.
{"formula": "Tl2InNpI6", "space_group": "R3", "property": "relaxed structure and formation energy", "method": {"name": "r²SCAN+U (U = 1 eV on Np)", "program": "dft", "known_error": "On 18 oxides and halides of Np and Pu in our tests, each left out of the fit of its elements' energies, it missed measured formation enthalpies by 0.04 eV per atom on average, but, partly against estimated enthalpies, it put some halides 0.05 to 0.27 too low."}, "notes": ["A learned potential took the relaxation's first steps, and DFT finished it. No distortion of lower symmetry was looked for, except any that an order of spins or orbitals brings, so the crystal may be unstable against one.", "The values with spin–orbit coupling rest on a further run, with no atom moved and the spins started along c. All the others leave it out.", "The hull is built from a list of measured and predicted phases of these elements, in the same method. Most of those were relaxed by a learned potential and then loosely by DFT, which in a few left the potential's cell as it was.", "The energies of the metals with a U, and of O₂, F₂ and Cl₂, each have a shift that is fitted to measured formation enthalpies.", "In our tests on halides, partly against estimated enthalpies, the method favoured trivalent Np too much, by up to 0.25 eV per atom, which bears on the energy above the hull.", "A label such as Tl1 counts that element's sites, in the structure's order.", "Our list of phases has no other structure of this formula, so none was compared.", "The moments on neptunium are the spins alone, without the orbital moment, which opposes the spin and is usually as large or larger. The real moments on neptunium, and their order, may be quite different, or they may vanish.", "Neptunium has no stable isotope, so this crystal is radioactive.", "The formation energy isn't corrected for spin–orbit coupling.", "In our tests on NpO₂ and PuO₂, the gap in r²SCAN+U was 0.9 to 1.4 eV too narrow (against the measured gaps in McCleskey et al., J. Appl. Phys. 113, 013515, 2013).", "r²SCAN+U can choose the wrong magnetic order, or give one to a crystal that really has none."], "caution": "Some of these results are doubtful; see the notes after them.", "values": {"formation_energy_eV_per_atom": -0.973, "energy_above_hull_meV_per_atom": 23, "band_gap_eV": 2.22, "gap_is_direct": false, "least_direct_gap_eV": 2.24, "density_g_per_cm3": 5.24, "volume_Å3_per_atom": 48.22, "magnetic_order": "ferromagnetic", "kind_of_order_is_decided_in_this_method": false, "net_moment_μB_per_formula_unit": 4.0, "band_gap_with_spin_orbit_eV": 2.27, "dimensions_of_bonding": 3, "is_polar": true, "nearest_neighbours_Å": {"Np–I": 3.13, "In–I": 3.42, "Tl–I": 3.51}, "neighbours": {"Tl1": "6 I (3 at 3.51 and 3 at 3.54 Å) [TlI₆ octahedron, angles 77 to 103°]", "Tl2": "6 I (3 at 3.54 and 3 at 3.55 Å) [TlI₆ octahedron, angles 75 to 108°]", "In": "6 I (3 at 3.42 and 3 at 3.52 Å) [InI₆ octahedron, angles 86 to 100°]", "Np": "6 I (3 at 3.13 and 3 at 3.16 Å) [NpI₆ octahedron, angles 86 to 94°]", "I1": "1 Np at 3.13 Å, 1 In at 3.52 Å and 2 Tl at 3.54 and 3.55 Å", "I2": "1 Np at 3.16 Å, 1 In at 3.42 Å and 2 Tl at 3.51 and 3.54 Å"}, "lowest_mixture_of_other_formulas": [{"formula": "Tl3NpI6", "space_group": "P2_1/c", "share_of_atoms": 0.5, "formation_energy_eV_per_atom": -1.037, "structure_is_from": "Alexandria"}, {"formula": "In2NpI5", "space_group": "Pnma", "share_of_atoms": 0.4, "formation_energy_eV_per_atom": -1.003, "structure_is_from": "Alexandria"}, {"formula": "TlI", "space_group": "Cmcm", "share_of_atoms": 0.1, "formation_energy_eV_per_atom": -0.754, "structure_is_from": "the Materials Project"}], "energy_above_that_mixture_meV_per_atom": 23}, "structure": {"cell": {"a": 8.619, "c": 22.488}, "sites": [["Tl", "3a", 0, 0, 0], ["Tl", "3a", 0, 0, 0.4879], ["In", "3a", 0, 0, 0.1954], ["Np", "3a", 0, 0, 0.6875], ["I", "9b", 0.0123, 0.3903, 0.4317], ["I", "9b", 0.053, 0.6797, 0.267]], "relaxed_in": "r²SCAN+U (U = 1 eV on Np)", "before_relaxation": {"source": "a calculated one from the Alexandria database", "space_group": "R3", "cell": {"a": 8.6, "c": 22.793}, "sites": [["Tl", "3a", 0, 0, 0], ["Tl", "3a", 0, 0, 0.4905], ["In", "3a", 0, 0, 0.1944], ["Np", "3a", 0, 0, 0.6876], ["I", "9b", 0.0146, 0.3911, 0.4307], ["I", "9b", 0.0563, 0.6841, 0.2688]]}}, "notes_on_the_results": {"notes": ["Through its 6 I, Tl1 shares a face with 1 In, edges with 3 Np, and corners with 6 Tl (Tl–I–Tl 118 to 131°) and 3 In. Through its 6 I, Tl2 shares a face with 1 Np, edges with 3 In, and corners with 6 Tl (Tl–I–Tl 118 to 131°) and 3 Np. Through its 6 I, In shares a face with 1 Tl, edges with 3 Tl, and corners with 3 Tl and 6 Np. Through its 6 I, Np shares a face with 1 Tl, edges with 3 Tl, and corners with 3 Tl and 6 In.", "The formation energy is relative to hcp Tl, tetragonal In, Np's fitted energy and solid I₂.", "The magnetic order is undecided, since the lowest states are too close to rank with confidence. The spins lie 8.6 Å or more apart and hardly couple, so they would be paramagnetic at all but the lowest temperatures.", "The gap depends on the order: in r²SCAN+U and on the same k-points, another state, with opposed spins and no net moment, has a gap that is 0.11 eV wider.", "Occupations of the f shells' natural orbitals, out of 1 for each spin, with U = 1 eV on Np: Np, majority 1.00 × 4, 0.04 × 2, 0.01 and minority 0.03 × 3, 0.01 × 3, 0.00. These 5f orbitals are found without spin–orbit coupling, which would mix them, so the real states are combinations of them.", "The electrons with a U may settle in several states, and this is the lowest that a search found in this cell.", "The band gap is indirect, from the zone-boundary point k = (0, 0, 1.5) to the zone-boundary point k = (0, 0.5, 1). Both edges of the gap belong to the majority spin. The least direct gap within one spin lies at the zone-boundary point k = (0, 0, 1.5). Here k is in the reciprocal axes of the conventional cell."]}, "run_times": {"relaxation_and_ground_state": ["The learned potential PET-OMat, first guess at the structure, which DFT may not use (10 atoms): 11 s on 4 vCPUs (AMD EPYC).", "r²SCAN+U single point, 7 runs (spin-polarised): from 29 s (10 atoms, 16 k-points, light settings) to 2.1 min (10 atoms, 25 k-points) on 4 vCPUs (Intel Xeon), summing to 7.5 min.", "r²SCAN+U single point, 2 runs (20 atoms, 16 k-points, spin-polarised, light settings): 18 to 55 s each on 16 vCPUs.", "r²SCAN+U search for the lowest filling of the orbitals, 2 runs (10 atoms, 9 k-points, spin-polarised, light settings): 46 to 84 s each on 4 vCPUs (Intel Xeon).", "r²SCAN+U relaxation, 4 runs (spin-polarised): from 2.2 min (10 atoms, 25 k-points, 8 steps) to 5.4 min (20 atoms, 64 k-points, 2 steps) on 16 vCPUs, summing to 14 min.", "r²SCAN+U single point with band energies, 2 runs (10 atoms, 128 k-points, spin-polarised): 43 s (bands at 34 k-points) and 2.5 min (bands at 43 k-points) on 16 vCPUs.", "r²SCAN+U single point with band energies (10 atoms, 16 k-points, bands at 11 k-points, spin-polarised): 2.1 min on 4 vCPUs (Intel Xeon).", "r²SCAN+U+SOC single point with band energies (10 atoms, 16 k-points, bands at 11 k-points): 49 s on 16 vCPUs (AMD EPYC).", "Together these used 5.9 vCPU-hours."]}}